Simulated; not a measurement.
{"formula": "Na2Pt(OH)6", "space_group": "P-3", "property": "effective masses", "method": {"name": "r²SCAN+rVV10 without spin–orbit coupling or phonons, as the bare bands' conductivity masses, averaged over each edge's carriers at 300 K", "program": "The DFT code and BoltzTraP2 26.3.1"}, "notes": ["A carrier's mass is the harmonic mean over directions.", "The distance to the next band is the least at one k-point, among the states within 0.1 eV of the edge.", "Coordinates of k are in the reciprocal axes of the conventional cell.", "The remaining notes are on the crystal's structure and ground state.", "In our tests on compounds of Rh, Ir, Pd, Pt or Au with oxygen or a halogen, the gap in r²SCAN+rVV10 was typically 30 to 50% narrower than HSE06's, which may itself be too wide."], "caution": "Some of these results are doubtful; see the notes after them.", "values": {"electron_mass_mₑ": 1.5, "electron_masses_by_direction_mₑ": {"in the ab plane": 1.8, "along c": 1.2}, "electron_density_of_states_mass_mₑ": 4.2, "effective_density_of_conduction_states_at_300_K_per_cm3": 2.2e+20, "conduction_bottom_at": "L", "distance_to_the_next_conduction_band_eV": 0.04, "hole_mass_mₑ": 3.6, "hole_masses_by_direction_mₑ": {"in the ab plane": 5.9, "along c": 2.0}, "hole_density_of_states_mass_mₑ": 7.0, "effective_density_of_valence_states_at_300_K_per_cm3": 4.6e+20, "valence_top_at": "near k = (0.32, 0.33, 0.49)", "distance_to_the_next_valence_band_eV": 0.22}, "structure": {"cell": {"a": 5.758, "c": 4.545}, "sites": [["Na", "2d", "1/3", "2/3", -0.056], ["Pt", "1a", 0, 0, 0], ["O", "6g", 0.0216, 0.3025, 0.247], ["H", "6g", 0.1479, 0.3325, 0.4057]], "relaxed_in": "r²SCAN+rVV10", "starting_structure": "a measured one, of the deuterated compound, from the Crystallography Open Database"}, "ground_state": {"method": "r²SCAN+rVV10", "program": "dft", "energy_above_hull_meV_per_atom": 0, "magnetic_order": "none"}, "notes_on_the_results": {"notes": ["The remaining notes are on the crystal's structure and ground state.", "Its volume ends 7% smaller than in the measured structure from which it began. The calculation leaves out thermal and zero-point expansion."], "on_the_method": {"known_error": "We have no test on bands as narrow as its holes', whose masses depend strongly on the functional, and whose real carriers often hop as small polarons."}}, "run_times": {"this_property": ["r²SCAN+rVV10 single point with band energies, 5 runs (15 atoms, 80 k-points): from 5 s (bands at 270 k-points) to 9 s (bands at 320 k-points) on 16 vCPUs (AMD EPYC), summing to 37 s.", "r²SCAN+rVV10 single point with band energies (15 atoms, 80 k-points, bands at 1 k-point): 8 s on 4 vCPUs (AMD EPYC).", "BoltzTraP2, band interpolation and Boltzmann transport (15 atoms, 5 bands, 588 irreducible k-points): 15 s on 4 vCPUs (AMD EPYC).", "Together these used 11 vCPU-minutes."]}}